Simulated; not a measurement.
{"formula": "Y6AsP2Te3", "space_group": "C2/m", "property": "surface energy and work function", "of": {"face": "(1 0 -1)", "termination": "3 Y, with AsP2Te3 at 0.15 Å beneath it as cut"}, "method": {"name": "r²SCAN+rVV10 on a slab", "program": "dft", "known_error": "In our r²SCAN tests, work functions were 0.2 eV too low on average and up to 0.7 (37 faces of 16 crystals), and five elements' mean surface energies within 21% of measurement; compounds' are untested."}, "notes": ["The surface stress is rough: in our test on one face of a metal, it went from 0.8 to 1.9 N/m with the mesh and the thickness.", "The cut breaks 5.7 Y–Te (3.10 to 3.14 Å), 3.8 Y–P (2.80 Å) and 1.9 Y–As (2.85 Å) bonds per nm², for the two new faces together.", "The slab is bare and stoichiometric. A learned potential (PET-OMat) chose its cut and starting positions, from which r²SCAN+rVV10 relaxed it. A reconstruction may have been missed, and no other thickness was tried.", "The values leave out spin–orbit coupling."], "values": {"surface_energy_J_per_m2": 0.78, "work_function_eV": 3.06, "tensile_surface_stress_averaged_over_directions_N_per_m": 1.3, "outer_atoms_move_out_from_slab_middle_A": {"Y": -0.24}}, "structure": {"cell": {"a": 7.163, "b": 12.401, "c": 7.423, "beta": 108.79}, "sites": [["Y", "4i", 0.2683, 0, 0.7877], ["Y", "8j", 0.241, 0.1695, 0.2133], ["As", "2a", 0, 0, 0], ["P", "4g", 0, 0.3331, 0], ["Te", "2d", 0, 0.5, 0.5], ["Te", "4h", 0, 0.165, 0.5]], "relaxed_in": "r²SCAN+rVV10", "starting_structure": "a calculated one from the Alexandria database", "slab": {"atoms": 48, "thickness_A": 11.9, "surface_cell": {"a": 8.49, "b": 12.4, "gamma": 90.0}}}, "ground_state": {"method": "r²SCAN+rVV10", "program": "dft", "energy_above_hull_meV_per_atom": 15, "magnetic_order": "none"}, "run_times": {"this_property": ["The learned potential PET-OMat, first guess at the structure, which DFT may not use (12 atoms): 9 s on 4 vCPUs (AMD EPYC).", "The learned potential PET-OMat, screening and relaxations of candidate slabs, 3 runs (at most 112 atoms): from 52 s (1 face) to 3.5 min (17 faces) on 16 vCPUs, summing to 5.2 min.", "r²SCAN+rVV10 relaxation in a fixed cell, 3 runs (48 atoms, cell with vacuum, 4 steps): from 55 s (15 k-points) to 1.7 min (18 k-points) on 16 vCPUs (Intel Xeon), summing to 3.7 min.", "r²SCAN+rVV10 single point, 6 runs: from 45 s (48 atoms, 30 k-points, cell with vacuum) to 1.9 min (24 atoms, 400 k-points) on 16 vCPUs, summing to 8.0 min.", "Together these used 4.5 vCPU-hours.", "These runs were for 3 cuts of its faces together."]}}